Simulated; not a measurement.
{"formula": "Cu3AsS4", "space_group": "Pmn2_1", "property": "a calculation that gave no result", "of": {"calculation": "band gap's change with temperature"}, "method": {"name": "the non-adiabatic theory of Allen, Heine and Cardona, with r²SCAN's electrons and harmonic phonons from displaced atoms in a supercell", "program": "dft"}, "notes": ["The remaining notes are on the crystal's structure and ground state.", "r²SCAN puts Cu's and Ag's filled d levels too high, so such a compound's gap is typically 0.6 to 1.1 eV too narrow, and can close."], "structure": {"cell": {"a": 7.373, "b": 6.407, "c": 6.127}, "sites": [["Cu", "2a", 0, 0.1595, 0], ["Cu", "4b", 0.2494, 0.3285, 0.5047], ["As", "2a", 0, 0.83, 0.498], ["S", "2a", 0, 0.1575, 0.3719], ["S", "2a", 0, 0.8268, 0.8646], ["S", "4b", 0.2489, 0.6626, 0.3747]], "relaxed_in": "r²SCAN", "starting_structure": "a measured one from the Crystallography Open Database"}, "ground_state": {"method": "r²SCAN", "program": "dft", "energy_above_hull_meV_per_atom": 24, "magnetic_order": "none"}, "notes_on_the_results": {"notes": ["The long polar waves need the crystal's Born charges, which couldn't be had. In r²SCAN the least direct gap is under our limit of 0.3 eV, below which the response to a field may not be converged."]}, "run_times": {"this_calculation": ["r²SCAN DFPT permittivity and Born charges with their ground state (16 atoms, 150 k-points, 891-point k-mesh for the density and further k-points of its own for the field's response): 5.5 min on 16 vCPUs (Intel Xeon).", "The learned potential PET-OMAD, relaxation, and quasi-harmonic phonons in supercells (16-atom unit cell): 1.9 min on 4 vCPUs (Intel Xeon).", "r²SCAN single point, 7 runs (16 atoms, 150 k-points): 34 to 41 s each on 4 vCPUs (AMD EPYC), summing to 4.2 min.", "r²SCAN single point with band energies, 7 runs (16 atoms): from 24 s to 32 s (both of those: 96 k-points, bands at 95 k-points) on 16 vCPUs (AMD EPYC), summing to 3.0 min.", "The learned potential PET-MAD, relaxation, and quasi-harmonic phonons in supercells (16-atom unit cell): 2.6 min on 4 vCPUs (Intel Xeon).", "Together these used 2.9 vCPU-hours."]}}